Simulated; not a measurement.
{"title": "SiHCl* → Si* + HCl(g), bridging neighbouring atoms of two dimers in one row (Ge and Ge) on otherwise H-covered Si(001)-2×1, with its top layer of Ge", "sort": "elimination from an adsorbed fragment", "process": "epitaxy on Si from the vapour, or its doping, pretreatment or contamination", "equation": "SiHCl* → Si* + HCl(g)", "surface": "H-covered Si(001)-2×1, with its top layer of Ge: rows of dimers, eight to a cell. Each dangling bond bears H, except at the reacting site. The site is neighbouring atoms of two dimers in one row (Ge and Ge), which the group bridges. In the equation, * marks a group on the surface.", "series": [{"series": "elimination from an adsorbed fragment, as the reaction changes (crystal: Si; face: (001)-2×1; cover of the other sites: H; top layers: with its top layer of Ge; bridging neighbouring atoms of two dimers in one row (Ge and Ge))", "what_changes": "the reaction", "here": "SiHCl* → Si* + HCl(g)"}, {"series": "elimination from an adsorbed fragment, as the top layers change (reaction: SiHCl* → Si* + HCl(g); crystal: Si; face: (001)-2×1; cover of the other sites: H; site: neighbouring atoms of two dimers in one row, bridged)", "what_changes": "the top layers", "here": "with its top layer of Ge, bridging neighbouring atoms of two dimers in one row (Ge and Ge)"}, {"series": "elimination from an adsorbed fragment, as the site changes (reaction: SiHCl* → Si* + HCl(g); crystal: Si; face: (001)-2×1; cover of the other sites: H; top layers: with its top layer of Ge)", "what_changes": "the site", "here": "bridging neighbouring atoms of two dimers in one row (Ge and Ge)"}, {"series": "elimination from an adsorbed fragment, as the cover of the other sites changes (reaction: SiHCl* → Si* + HCl(g); crystal: Si; face: (001)-2×1; top layers: with its top layer of Ge; bridging neighbouring atoms of two dimers in one row (Ge and Ge))", "what_changes": "the cover of the other sites", "here": "H"}], "method": {"slab": "The slab has 7 atomic layers, and was built at the bulk's r²SCAN+rVV10 lattice constants. Its lowest two layers are held, as is the underside's ending of H. The top's reconstruction and cover were chosen, and weren't tested against others. For this record DFT relaxed all but the 64 held atoms of the slab's 161 (Ge₁₆Si₉₇H₄₇Cl), in a periodic cell of 15.37 by 15.37 Å at 90° (2.36 nm²) that is 25 Å high.", "dft": "Plane-wave PAW DFT in our DFT code, with a cutoff of 510 eV (around which the plane waves fade out), the single k-point (0.25, 0.25), Gaussian smearing of 0.02 eV and a dipole correction. Each gas is one molecule in a box, at the same cutoff. Structures were converged on r²SCAN+rVV10's own forces, to 0.03 eV/Å unless a doubt says otherwise, by our optimiser, in which a learned potential only chooses the next point. Each energy is then a single point with a search for lower electronic states, magnetic ones included. The values in HSE06-D3(BJ), rev-vdW-DF2 and RPBE are such single points on r²SCAN+rVV10's structures, and not those methods' own minima or saddles. RPBE has no dispersion term, so can put a state that dispersion binds, as it does a large adsorbed molecule, far too high.", "search": "Paths were searched with the potential PET-MAD (PET-MAD-S 1.6, learned from r²SCAN without spin), with D3(BJ) added. From 1 choice of reacting atoms it relaxed 95 poses with the bonds half made, tried to climb from 1 of them to saddles, and drove the bonds from 10 other starts, and found 11 paths, repeats included. 2 of the lowest paths were then tried in DFT. The record gives one that runs downhill from the gas if there is one, and otherwise the lowest, preferring those without side reactions. Each saddle has a negative curvature in DFT, and was followed down on both sides. A lower path, or another reaction altogether, may exist.", "clusters": "A value “on a cluster” is the slab's in HSE06-D3(BJ), plus the named method's less HSE06-D3(BJ)'s on H11ClGe2Si4, which is cut from each structure around the reacting atoms, with H on its 10 cut bonds. A gas is its own cluster. Those runs are our DFT code's, all-electron and scalar-relativistic, with the functionals in x2c-TZVPPall with added diffuse functions, and with no counterpoise correction. CCSD(T) is on restricted Hartree–Fock orbitals, with a frozen core and frozen natural orbitals, in x2c-TZVPPall, and MP2 adds the step to x2c-QZVPPall with diffuse functions, without extrapolating. Whatever the cluster leaves out, such as most of a molecule's binding by dispersion, stays the hybrid's. As a test of the cut, the change from r²SCAN+rVV10 to HSE06-D3(BJ) in the barrier differs by 0.02 eV between cluster and slab, or 1% of that value.", "zero_point_terms": "They are harmonic, from the vibrations of 5 atoms at and around the reacting bonds, with all the others held. Each is for r²SCAN+rVV10's own states, and needn't suit a method whose value is between others. "}, "known_errors": ["This sort of step hasn't been checked against measurements. Where 17 of our saddles' energies from the gas were set against experiments, mostly for small molecules on silicon and metals, r²SCAN+rVV10 was off by 0.38 eV on average (70% of their mean size), and too low in 16. On the same structures the error was 0.30 eV (55%) in rev-vdW-DF2, 0.28 eV (51%) in RPBE.", "In 94 random steps of this kind, a second search with two to four times the tries found a path more than 0.1 eV lower, or one with no barrier, in 6, where barriers averaged 1.0 eV. Six slower ones hadn't ended, and neither search can find a mechanism that wasn't among its routes.", "On our structures, mostly of non-metals, VASP's single points repeated 133 of r²SCAN+rVV10's barriers to 0.008 eV on average (1% of their mean size), and 159 reaction energies to 0.012 eV (1%). A finer k-mesh moved such values by under 0.01 eV on average (under 1%), and by 0.17 eV at most.", "Energies are electronic ones, extrapolated to no smearing, with no zero-point, thermal or entropy terms and no spin–orbit coupling. They hold for this slab and coverage, and the slab's size wasn't varied for this case."], "reacting_bonds": {"site_and_mechanism": "the group's Cl leaves with one of its own H atoms", "bonds_to_form": ["Cl160–H161"], "bonds_to_break": ["Si159–Cl160", "Si159–H161"]}, "outcome": "One saddle was found on the path.", "values": [{"quantity": "barrier", "definition": "The energy of the saddle less that of the surface before the step.", "eV": {"r²SCAN+rVV10": 2.82, "CCSD(T) on a cluster": 2.84, "HSE06-D3(BJ)": 2.79, "rev-vdW-DF2": 2.49, "RPBE": 2.36, "ωB97M-V on a cluster": 2.88}, "agreement": "The slab's 3 methods with dispersion span 0.33 eV, or 12% of r²SCAN+rVV10's value.", "zero_point_term_to_add_eV": {"r²SCAN+rVV10": -0.09}}, {"quantity": "reverse barrier", "definition": "The energy of the saddle less that of the path's end.", "eV": {"r²SCAN+rVV10": 0.95, "CCSD(T) on a cluster": 0.98, "HSE06-D3(BJ)": 0.98, "rev-vdW-DF2": 0.83, "RPBE": 0.8, "ωB97M-V on a cluster": 0.91}, "agreement": "The slab's 3 methods with dispersion span 0.15 eV, or 16% of r²SCAN+rVV10's value.", "zero_point_term_to_add_eV": {"r²SCAN+rVV10": -0.04}}, {"quantity": "reaction energy", "definition": "The energy of the products apart less that of the surface before the step. It's negative where the step releases energy. The surface after was relaxed from this path's end, and may not be in its lowest form.", "eV": {"r²SCAN+rVV10": 2.07, "CCSD(T) on a cluster": 2.01, "HSE06-D3(BJ)": 2.04, "rev-vdW-DF2": 1.83, "RPBE": 1.55, "ωB97M-V on a cluster": 2.11}, "agreement": "The slab's 3 methods with dispersion agree on the sign, and span 0.24 eV, or 12% of r²SCAN+rVV10's value. RPBE, without dispersion, has the same sign as r²SCAN+rVV10.", "zero_point_term_to_add_eV": {"r²SCAN+rVV10": -0.07}}, {"quantity": "reaction energy before anything leaves", "definition": "The energy of the path's end less that of the surface before the step.", "eV": {"r²SCAN+rVV10": 1.87, "CCSD(T) on a cluster": 1.86, "HSE06-D3(BJ)": 1.81, "rev-vdW-DF2": 1.66, "RPBE": 1.56, "ωB97M-V on a cluster": 1.96}, "agreement": "The slab's 3 methods with dispersion agree on the sign, and span 0.21 eV, or 11% of r²SCAN+rVV10's value. RPBE, without dispersion, has the same sign as r²SCAN+rVV10.", "zero_point_term_to_add_eV": {"r²SCAN+rVV10": -0.05}}, {"quantity": "desorption energy of what leaves", "definition": "The energy of the products apart less that of the path's end. It includes the surface's relaxation afterwards, and no barrier to it was searched for.", "eV": {"r²SCAN+rVV10": 0.19, "CCSD(T) on a cluster": 0.15, "HSE06-D3(BJ)": 0.23, "rev-vdW-DF2": 0.17, "RPBE": -0.01, "ωB97M-V on a cluster": 0.15}, "agreement": "The slab's 3 methods with dispersion agree on the sign, and span 0.06 eV, or 32% of r²SCAN+rVV10's value.", "zero_point_term_to_add_eV": {"r²SCAN+rVV10": -0.03}}], "rate_constants": {"about": "log₁₀ of rates in s⁻¹ over one saddle at one site, by harmonic transition-state theory. Each takes its method's energies, and r²SCAN+rVV10's quantum vibrations of the atoms that the zero-point terms cover, with those under 50 cm⁻¹ raised to that. The spread is that of the methods with dispersion. It isn't the whole error, since tunnelling, other paths, anharmonic motion and the other atoms' entropy are left out. None is given where a barrier is too low for the theory, or from a molecule that the method binds by under 3kT. They haven't been checked against measurements, and aren't rates of growth or etching.", "tables": [{"of": "From the surface before the step over the saddle.", "rates": [{"celsius": 400, "log10_per_second": {"r²SCAN+rVV10": -6.8, "CCSD(T) on a cluster": -6.9, "HSE06-D3(BJ)": -6.6, "rev-vdW-DF2": -4.3, "RPBE": -3.3, "ωB97M-V on a cluster": -7.2}, "spread_in_decades": 2.9}, {"celsius": 600, "log10_per_second": {"r²SCAN+rVV10": -2.0, "CCSD(T) on a cluster": -2.1, "HSE06-D3(BJ)": -1.8, "rev-vdW-DF2": -0.1, "RPBE": 0.7, "ωB97M-V on a cluster": -2.3}, "spread_in_decades": 2.2}, {"celsius": 800, "log10_per_second": {"r²SCAN+rVV10": 1.0, "CCSD(T) on a cluster": 0.9, "HSE06-D3(BJ)": 1.1, "rev-vdW-DF2": 2.6, "RPBE": 3.2, "ωB97M-V on a cluster": 0.8}, "spread_in_decades": 1.8}, {"celsius": 1000, "log10_per_second": {"r²SCAN+rVV10": 3.1, "CCSD(T) on a cluster": 3.0, "HSE06-D3(BJ)": 3.2, "rev-vdW-DF2": 4.4, "RPBE": 4.9, "ωB97M-V on a cluster": 2.9}, "spread_in_decades": 1.5}]}, {"of": "Backwards from the path's end over the saddle. The molecule can desorb instead, so this doesn't rank gases by how readily they react. ", "rates": [{"celsius": 400, "log10_per_second": {"r²SCAN+rVV10": null, "CCSD(T) on a cluster": null, "HSE06-D3(BJ)": 5.4, "rev-vdW-DF2": null, "RPBE": null, "ωB97M-V on a cluster": null}}]}]}, "states": {"about": "All of these are r²SCAN+rVV10's, unless a key names another method. An atom's number is its place in the cell, and a bonded neighbour is any atom within about 1.3 times the sum of the covalent radii, which at a saddle can be a mere contact. Energies count from the surface before the step, with any arriving gas far away. An imaginary wavenumber is from DFT's curvature along a direction that the optimiser's model gave, so its size is a lower limit. Stiff vibrations are the harmonic ones above 1300 cm⁻¹, of the atoms around the reacting bonds alone. Bader's charges are left out where their basins were doubtful, and on a slab with covalent bonds between like atoms, where their signs can mislead. Löwdin's are on another scale, and are too positive by the electrons that their orbitals miss, as their mean shows. A slab's gap and edges are those of the whole thin slab at its k-points, surface states and underside included, so they aren't the material's own. Those points omit Γ, so they can overstate even the slab's gap, and serve only to compare states. Where a molecule has no bound empty level, its LUMO is a state of its box. The dipole is the whole cell's, and is positive where its positive end is on top.", "in_order": [{"state": "the surface before the step", "is": "a minimum", "energy_eV": 0.0, "lengths_Å": {"Cl160–H161": 2.86, "Si159–Cl160": 2.07, "Si159–H161": 1.49}, "stiff_vibrations_per_cm": [2159], "bonded_neighbours_Å": {"Si159": "H161 1.49, Cl160 2.07, Ge11 2.45, Ge15 2.45", "Cl160": "Si159 2.07", "H161": "Si159 1.49"}, "loewdin_charges_e": {"Si159": 0.6, "Cl160": -0.23, "H161": -0.07, "mean of all atoms": 0.04}, "gap_eV": {"r²SCAN+rVV10": 1.93, "HSE06-D3(BJ)": 2.37}, "band_edges_from_the_vacuum_eV": {"r²SCAN+rVV10": {"highest_filled": -5.31, "lowest_empty": -3.39}, "HSE06-D3(BJ)": {"highest_filled": -5.54, "lowest_empty": -3.17}}, "dipole_e_Å": 0.2}, {"state": "the path's start", "is": "a minimum", "energy_eV": 0.0, "lengths_Å": {"Cl160–H161": 2.86, "Si159–Cl160": 2.07, "Si159–H161": 1.49}}, {"state": "the saddle", "is": "a saddle", "energy_eV": 2.82, "lengths_Å": {"Cl160–H161": 1.36, "Si159–Cl160": 3.21, "Si159–H161": 2.06}, "angles_deg": {"Si159–Cl160–H161": 25, "Si159–H161–Cl160": 139}, "imaginary_wavenumber_per_cm": 101, "stiff_vibrations_per_cm": [1846], "bonded_neighbours_Å": {"Si159": "Ge11 2.48, Ge15 2.48", "Cl160": "H161 1.36", "H161": "Cl160 1.36"}, "loewdin_charges_e": {"Si159": 0.22, "Cl160": -0.22, "H161": 0.19, "mean of all atoms": 0.04}, "gap_eV": {"r²SCAN+rVV10": 0.77, "HSE06-D3(BJ)": 1.21}, "dipole_e_Å": 0.02}, {"state": "the path's end", "is": "a minimum", "energy_eV": 1.87, "lengths_Å": {"Cl160–H161": 1.31, "Si159–Cl160": 3.68, "Si159–H161": 2.42}, "stiff_vibrations_per_cm": [2506], "bonded_neighbours_Å": {"Si159": "Ge15 2.40, Ge11 2.40, Si27 2.42", "Cl160": "H161 1.31", "H161": "Cl160 1.31"}, "loewdin_charges_e": {"Si159": 0.05, "Cl160": -0.21, "H161": 0.22, "mean of all atoms": 0.04}, "gap_eV": {"r²SCAN+rVV10": 1.52, "HSE06-D3(BJ)": 1.94}, "dipole_e_Å": -0.08, "other_bonds_since_the_reactants": "Si27–Si159 formed"}, {"state": "the surface after the step", "is": "a minimum", "bonded_neighbours_Å": {"Si159": "Ge11 2.42, Ge15 2.42, Si27 2.42"}, "loewdin_charges_e": {"Si159": 0.07, "mean of all atoms": 0.04}, "gap_eV": {"r²SCAN+rVV10": 1.52, "HSE06-D3(BJ)": 1.94}, "band_edges_from_the_vacuum_eV": {"r²SCAN+rVV10": {"highest_filled": -5.13, "lowest_empty": -3.6}, "HSE06-D3(BJ)": {"highest_filled": -5.31, "lowest_empty": -3.38}}, "dipole_e_Å": 0.21, "other_bonds_since_the_reactants": "Si27–Si159 formed"}, {"state": "the leaving gas", "is": "a molecule of HCl", "lengths_Å": {"Cl160–H161": 1.28}, "stiff_vibrations_per_cm": [2973], "bonded_neighbours_Å": {"Cl160": "H161 1.28", "H161": "Cl160 1.28"}, "loewdin_charges_e": {"Cl160": -0.19, "H161": 0.28, "mean of all atoms": 0.05}, "homo_lumo_gap_eV": {"r²SCAN+rVV10": 7.77, "HSE06-D3(BJ)": 8.29}}]}, "structures": {"about": "Positions in Å of the reacting groups and the atoms that hold them, with the vacuum along +z. The slab is periodic in its plane, so two bonded atoms may be printed a cell apart. The minima and saddles are r²SCAN+rVV10's.", "the path's start": "Ge11 8.37 7.88 15.05; Ge15 8.37 11.34 15.05; Si27 7.87 9.61 13.49; Si159 7.84 9.61 16.69; Cl160 5.86 9.61 17.28; H161 8.64 9.61 17.95", "the saddle": "Ge11 8.32 7.89 15.06; Ge15 8.32 11.33 15.06; Si27 7.85 9.61 13.49; Si159 8.08 9.61 16.82; Cl160 5.28 9.62 18.38; H161 6.63 9.62 18.28", "the path's end": "Ge11 8.44 7.78 15.14; Ge15 8.44 11.44 15.14; Si27 7.73 9.61 13.57; Si159 7.08 9.61 15.91; Cl160 4.61 9.61 18.64; H161 5.27 9.61 17.51"}, "run_times": ["relaxations with the learned potential PET-MAD and D3(BJ) (161 atoms): 71 s on 8 vCPUs (AMD EPYC).", "search for the step's paths with the learned potential PET-MAD and D3(BJ) (161 atoms): 633 s on 16 vCPUs (AMD EPYC).", "r²SCAN+rVV10 relaxation in our DFT code, with the learned potential PET-MAD choosing the steps, 2 runs (159 to 161 atoms): 85 to 100 s each on 16 vCPUs (AMD EPYC).", "r²SCAN+rVV10 single point in our DFT code, with a search for lower electronic states, 6 runs (159 to 161 atoms): 159 to 650 s each on 16 vCPUs (AMD EPYC, Intel Xeon).", "r²SCAN+rVV10 search for saddles and their ends in our DFT code, with the learned potential PET-MAD choosing the steps (161 atoms): 4,630 s on 16 vCPUs (AMD EPYC).", "r²SCAN+rVV10 relaxation of a molecule in our DFT code, with the learned potential PET-MAD choosing the steps (2 atoms): 17 s on 8 vCPUs (Intel Xeon).", "r²SCAN+rVV10 single point of a molecule in our DFT code, with a search for lower electronic states (2 atoms): 23 s on 8 vCPUs (AMD EPYC).", "rev-vdW-DF2 single point of a molecule in our DFT code, with a search for lower electronic states (2 atoms): 15 s on 8 vCPUs (Intel Xeon).", "RPBE single point of a molecule in our DFT code, with a search for lower electronic states (2 atoms): 11 s on 8 vCPUs (AMD EPYC).", "HSE06-D3(BJ) single point of a molecule in our DFT code, with a search for lower electronic states (2 atoms): 15 s on 8 vCPUs (Intel Xeon).", "rev-vdW-DF2 single point in our DFT code, with a search for lower electronic states (161 atoms): 132 s on 16 vCPUs (AMD EPYC).", "RPBE single point in our DFT code, with a search for lower electronic states (161 atoms): 88 s on 16 vCPUs (AMD EPYC).", "HSE06-D3(BJ) single point in our DFT code, with a search for lower electronic states (161 atoms): 27 s on one H200.", "rev-vdW-DF2 single points on 3 structures in our DFT code, with a search for lower electronic states (161 atoms): 505 s on 16 vCPUs (AMD EPYC).", "RPBE single points on 3 structures in our DFT code, with a search for lower electronic states (161 atoms): 367 s on 16 vCPUs (Intel Xeon).", "HSE06-D3(BJ) single points on 3 structures in our DFT code, with a search for lower electronic states (161 atoms): 92 s on one H200.", "r²SCAN+rVV10 force constants by finite differences in our DFT code, 4 runs (159 to 161 atoms): 338 to 9,858 s each on 16 vCPUs (AMD EPYC).", "r²SCAN+rVV10 force constants by finite differences in our DFT code (2 atoms): 37 s on 8 vCPUs (AMD EPYC).", "single points of a molecule or a capped cluster in HSE06-D3(BJ), ωB97M-V, r²SCAN+rVV10, in a triple-zeta basis, in our DFT code, 5 runs (2 to 18 atoms): 6 to 54 s each on 8 vCPUs (AMD EPYC, Intel Xeon).", "CCSD(T) of a molecule or a capped cluster in a triple-zeta basis, with MP2 in a quadruple-zeta one, in our DFT code, 4 runs (16 to 18 atoms): 122 to 166 s each on 16 vCPUs (AMD EPYC).", "CCSD(T) of a molecule or a capped cluster in a triple-zeta basis, with MP2 in a quadruple-zeta one, in our DFT code (2 atoms): 7 s on 8 vCPUs (Intel Xeon)."]}